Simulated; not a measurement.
{"material": "amorphous SiO₂/largely crystalline HfO₂ with an oxide layer of 50% Ga and 50% Ta", "family": "dipole layers between amorphous silica and largely crystalline hafnia", "design": {"dopant": "Ta", "codopant": "Ga", "share": 50}, "added_cations_1e14_per_cm2": {"Ga": 3.63, "Ta": 3.63}, "method": "Learned potentials made this structure. NEP89 quenched the two films, and PET-MAD relaxed them, and then, with every mass set to 25 u, melted the middle of the stack at 5000 K, held it at 3200 K for 4.5 ps, cooled it to 1400 K in 9 ps and then to 100 K, and relaxed it. r²SCAN at 500 eV (PAW, Γ point, dipole correction) then relaxed it for up to 12 steps, towards 0.12 eV/Å. Atoms tagged 0 stayed where the potentials put them, and those tagged 2 moved as one body. The undoped stacks' and crystalline oxides' values were calculated beforehand in the DFT code, with the same PAW files. A threshold shift is the vacuum step of a blank, which is the same stack with a layer of HfO₂, less this stack's.", "check_against_measurements": "This method missed its check: for six elements, differences between mean shifts were 0.32 V off, where 0.25 was allowed and predicting no change gives 0.44. That supports a large change's direction, and not its size. The other quantities are unchecked. No measured shift was compared for Ga.", "limits": "There is no silicon channel, gate metal or fixed charge, and the layer was put at the interface by hand. The potentials have no explicit long-range electrostatics. PET-MAD's energies favour large dipoles more than r²SCAN's do, so it probably exaggerates differences between layers. The slab's free faces can set its gap. The melt's height is fixed by an assumed volume for each oxide, which the added thickness mostly repeats.", "note": "This is one small glass. Its step scatters from glass to glass by 0.6 to 1.2 V, depending on the layer, so only the mean of many is a prediction. A state's shares are as the DFT code divides it among the atoms, and another division would give other shares.", "zero_of_the_shifts": "The blank only adds HfO₂ to HfO₂, which should shift nothing, yet its vacuum step lies 0.26 ± 0.05 V from that of the stack with no layer, for an unknown cause. So the zero of these shifts is unsure by about that much, and those from the blank were mostly more negative than the measured ones.", "threshold_shift_of_all_cells_V": {"mean": 0.022, "standard_error": 0.058, "cells": 127, "mean_from_the_stack_with_no_layer": 0.29}, "r2SCAN": {"vacuum_step_hafnia_less_silica_eV": -2.382, "slab_gap_eV": 4.148, "highest_filled_state_shares": {"O": 0.96, "Si": 0.03, "Hf": 0.01, "Ga": 0.01, "Ta": 0.0}, "lowest_empty_state_shares": {"O": 0.39, "Si": 0.0, "Hf": 0.6, "Ga": 0.0, "Ta": 0.0}, "threshold_shift_V": 0.765, "largest_force_left_eV_per_angstrom": 0.288, "dopants": {"Ga": {"effective_coordination_number": 4.01, "oxygen_bond_angstrom": 1.846, "share_of_its_oxygens_on_Si": 0.56, "share_of_its_oxygens_on_Hf": 0.38}, "Ta": {"effective_coordination_number": 3.99, "oxygen_bond_angstrom": 1.864, "share_of_its_oxygens_on_Si": 0.31, "share_of_its_oxygens_on_Hf": 0.44}}, "Si_O_Si_bridges": 41, "oxygens_on_one_Si": 14, "O_O_bonds": 0}, "structure_from_the_learned_potentials": {"cell_angstrom": [10.5, 10.5, 29.0], "elements": "O O O O Si O Si O O O O O Si O O Si Si Si O Si Si O O O Si O Si O O Si O O O Si O O O O O Si Si O O Si O O O O O Si Si O O O O O O Si Si O Si O O O Si Si O O Si O O Si O O Hf Hf O O O O O O O O O Hf Hf O Hf O Hf Hf Hf Hf O O Hf O Hf O O O O O O O O Hf Hf O Hf Hf Hf O O O Hf O O O O O O Hf O Hf O O O O O O Hf Hf O O O Hf O O O O Hf Hf O O Ga O Ta O O O O O Ta O O O Ga O Ga O Ta O Ta O Ga O", "tags": "101100001101111010111001000011101101111100010001011101000000111001010010112112121122211212111222212212111212222211222221211211111212212111122212111111111111111111111111", "positions_angstrom": [[5.498, 6.163, 9.998], [8.443, 6.073, 7.706], [10.246, 4.996, 15.333], [5.302, 10.203, 11.713], [9.724, 2.888, 8.188], [2.887, 0.908, 7.892], [4.263, 3.494, 6.86], [10.034, 6.24, 5.696], [1.053, 9.309, 9.759], [1.109, 2.119, 12.564], [4.219, 4.968, 6.193], [8.16, 6.193, 10.279], [3.574, 1.764, 9.088], [2.886, 5.803, 10.766], [10.366, 7.16, 18.169], [7.697, 0.242, 5.718], [2.407, 1.423, 11.951], [8.454, 5.959, 6.073], [6.901, 1.599, 10.656], [8.706, 5.328, 15.165], [2.676, 7.17, 11.715], [3.634, 6.554, 8.055], [2.22, 6.694, 5.891], [3.69, 1.746, 12.993], [1.938, 1.7, 6.806], [7.77, 4.581, 5.483], [6.352, 8.117, 5.977], [4.83, 7.526, 5.833], [6.735, 7.325, 12.141], [5.937, 0.338, 10.398], [7.725, 3.854, 9.655], [3.028, 2.708, 6.104], [8.93, 8.809, 8.89], [8.598, 5.172, 9.089], [8.655, 2.882, 7.0], [9.291, 1.875, 9.398], [2.944, 7.046, 13.37], [1.21, 7.87, 11.792], [2.766, 1.975, 10.473], [8.223, 2.481, 10.477], [7.491, 9.409, 8.36], [9.236, 10.458, 5.274], [0.541, 7.594, 7.791], [0.958, 9.42, 11.358], [6.641, 9.567, 5.245], [3.904, 3.24, 8.452], [10.012, 4.357, 8.822], [6.728, 9.643, 9.721], [6.643, 8.289, 7.56], [3.945, 6.603, 9.703], [6.728, 6.096, 11.071], [2.213, 10.308, 11.909], [7.672, 0.173, 7.352], [10.06, 10.098, 11.737], [0.144, 10.117, 7.559], [0.609, 8.67, 5.39], [5.844, 3.1, 6.689], [0.024, 8.908, 8.639], [0.727, 7.261, 6.191], [7.322, 1.73, 5.165], [9.647, 9.056, 14.619], [8.108, 6.082, 16.521], [3.67, 7.978, 10.626], [1.306, 0.767, 5.634], [0.179, 10.134, 5.928], [7.324, 7.397, 13.645], [0.671, 2.4, 7.607], [6.579, 4.722, 11.991], [3.73, 6.478, 6.457], [7.495, 7.1, 5.431], [4.864, 0.88, 9.354], [7.357, 3.101, 6.072], [4.996, 3.728, 18.206], [2.286, 1.965, 19.969], [7.36, 7.174, 23.407], [1.107, 3.73, 19.66], [7.912, 10.326, 18.855], [8.507, 1.925, 23.834], [5.067, 0.299, 18.114], [8.834, 3.676, 22.022], [4.927, 1.907, 20.138], [10.107, 8.908, 20.147], [3.257, 5.421, 23.832], [0.86, 3.672, 21.829], [0.82, 8.924, 23.787], [1.235, 0.214, 19.655], [8.818, 1.777, 18.305], [8.509, 8.923, 23.835], [6.406, 3.679, 19.659], [6.108, 3.677, 21.822], [0.865, 0.304, 16.284], [3.7, 1.987, 18.405], [1.078, 7.328, 19.768], [7.36, 3.675, 23.408], [3.263, 8.928, 23.831], [6.067, 8.926, 23.776], [4.699, 8.927, 22.301], [8.421, 6.206, 13.836], [9.951, 8.925, 22.312], [3.262, 1.925, 23.83], [7.425, 5.399, 19.988], [3.579, 3.675, 22.014], [4.883, 3.827, 14.256], [2.179, 8.942, 19.625], [10.33, 0.115, 18.186], [3.583, 7.175, 22.022], [10.174, 0.086, 14.294], [4.699, 1.927, 22.301], [7.362, 0.173, 23.408], [0.818, 1.926, 23.789], [9.95, 1.926, 22.314], [2.112, 3.673, 23.411], [6.221, 0.244, 19.798], [7.456, 1.305, 16.674], [8.832, 7.178, 22.016], [6.062, 5.426, 23.779], [2.112, 7.175, 23.412], [6.109, 7.173, 21.82], [0.861, 7.178, 21.828], [4.83, 5.473, 20.101], [3.582, 0.177, 22.014], [10.333, 2.063, 16.588], [5.37, 8.886, 20.155], [2.117, 0.174, 23.413], [2.12, 1.202, 15.056], [6.114, 7.035, 19.721], [10.209, 5.414, 20.221], [10.211, 2.088, 19.929], [4.412, 1.946, 16.318], [0.815, 5.429, 23.78], [5.211, 10.314, 14.821], [8.505, 5.427, 23.831], [4.696, 5.424, 22.303], [3.675, 5.337, 18.124], [6.066, 1.928, 23.775], [9.696, 9.234, 16.254], [2.254, 5.678, 19.503], [8.929, 5.536, 18.567], [6.558, 1.817, 13.406], [8.835, 0.175, 22.022], [0.861, 0.174, 21.832], [6.11, 0.174, 21.822], [9.161, 8.861, 18.217], [9.946, 5.428, 22.307], [7.815, 7.448, 18.719], [2.494, 3.618, 18.042], [10.036, 1.192, 12.653], [7.795, 3.982, 14.903], [6.032, 0.178, 16.46], [0.199, 7.78, 14.452], [0.035, 4.288, 18.026], [2.672, 6.35, 16.489], [6.831, 9.007, 16.742], [5.324, 6.641, 17.786], [1.996, 7.382, 15.041], [6.138, 7.143, 14.712], [2.154, 9.04, 15.69], [2.205, 3.848, 15.41], [6.512, 7.189, 16.482], [2.245, 0.639, 17.803], [5.223, 0.572, 13.212], [8.014, 3.696, 18.229], [3.374, 2.545, 14.892], [7.428, 1.951, 19.871], [6.555, 3.627, 13.544], [8.876, 2.513, 11.979], [0.593, 3.731, 16.333], [8.193, 8.757, 13.968]]}, "structure_after_r2SCAN": {"cell_angstrom": [10.5, 10.5, 29.0], "elements": "O O O O Si O Si O O O O O Si O O Si Si Si O Si Si O O O Si O Si O O Si O O O Si O O O O O Si Si O O Si O O O O O Si Si O O O O O O Si Si O Si O O O Si Si O O Si O O Si O O Hf Hf O O O O O O O O O Hf Hf O Hf O Hf Hf Hf Hf O O Hf O Hf O O O O O O O O Hf Hf O Hf Hf Hf O O O Hf O O O O O O Hf O Hf O O O O O O Hf Hf O O O Hf O O O O Hf Hf O O Ga O Ta O O O O O Ta O O O Ga O Ga O Ta O Ta O Ga O", "tags": "101100001101111010111001000011101101111100010001011101000000111001010010112112121122211212111222212212111212222211222221211211111212212111122212111111111111111111111111", "positions_angstrom": [[5.596, 6.463, 9.871], [8.443, 6.073, 7.706], [9.865, 5.409, 15.4], [5.371, 10.391, 11.838], [9.724, 2.888, 8.188], [2.887, 0.908, 7.892], [4.263, 3.494, 6.86], [10.034, 6.24, 5.696], [0.996, 9.416, 9.767], [1.07, 2.301, 12.384], [4.219, 4.968, 6.193], [8.263, 6.299, 10.249], [3.595, 1.756, 9.064], [3.066, 5.971, 10.828], [10.048, 7.748, 18.067], [7.697, 0.242, 5.718], [2.362, 1.52, 11.888], [8.454, 5.959, 6.073], [6.877, 1.668, 10.612], [8.365, 5.788, 15.182], [2.757, 7.39, 11.66], [3.634, 6.554, 8.055], [2.22, 6.694, 5.891], [3.572, 1.942, 12.947], [1.938, 1.7, 6.806], [7.77, 4.581, 5.483], [6.352, 8.117, 5.977], [4.83, 7.526, 5.833], [6.8, 7.724, 11.954], [5.951, 0.375, 10.426], [7.685, 3.946, 9.638], [3.028, 2.708, 6.104], [8.927, 8.806, 8.884], [8.619, 5.207, 9.085], [8.655, 2.882, 7.0], [9.245, 1.907, 9.392], [3.049, 7.469, 13.298], [1.223, 7.936, 11.719], [2.76, 1.997, 10.412], [8.176, 2.57, 10.436], [7.491, 9.409, 8.36], [9.236, 10.458, 5.274], [0.541, 7.594, 7.791], [0.914, 9.499, 11.363], [6.641, 9.567, 5.245], [3.904, 3.24, 8.452], [10.012, 4.357, 8.822], [6.74, 9.674, 9.739], [6.643, 8.289, 7.56], [4.004, 6.768, 9.659], [6.802, 6.436, 10.96], [2.159, 10.401, 11.933], [7.672, 0.173, 7.352], [10.037, 10.162, 11.829], [0.144, 10.117, 7.559], [0.609, 8.67, 5.39], [5.844, 3.1, 6.689], [0.024, 8.908, 8.639], [0.727, 7.261, 6.191], [7.322, 1.73, 5.165], [9.558, 9.49, 14.494], [7.801, 6.648, 16.494], [3.654, 8.188, 10.483], [1.306, 0.767, 5.634], [0.179, 10.134, 5.928], [7.214, 7.874, 13.507], [0.671, 2.4, 7.607], [6.544, 5.137, 11.932], [3.73, 6.478, 6.457], [7.495, 7.1, 5.431], [4.858, 0.849, 9.369], [7.357, 3.101, 6.072], [4.669, 4.362, 18.104], [1.971, 2.622, 19.8], [7.027, 7.826, 23.288], [0.819, 4.363, 19.569], [7.519, 10.992, 18.548], [8.175, 2.577, 23.716], [4.912, 1.041, 17.873], [8.501, 4.328, 21.903], [4.601, 2.52, 19.991], [9.794, 9.539, 20.044], [2.925, 6.073, 23.714], [0.527, 4.324, 21.71], [0.488, 9.576, 23.669], [0.921, 0.823, 19.554], [8.588, 2.466, 18.202], [8.176, 9.575, 23.716], [6.084, 4.285, 19.547], [5.776, 4.329, 21.704], [0.619, 0.849, 16.194], [3.38, 2.606, 18.192], [0.743, 7.952, 19.663], [7.027, 4.327, 23.29], [2.931, 9.58, 23.713], [5.734, 9.578, 23.658], [4.367, 9.579, 22.183], [8.238, 6.655, 13.83], [9.618, 9.577, 22.194], [2.93, 2.577, 23.712], [7.073, 6.005, 19.893], [3.246, 4.327, 21.895], [4.435, 4.385, 13.912], [1.866, 9.554, 19.546], [10.01, 0.682, 18.095], [3.251, 7.827, 21.903], [9.998, 0.558, 14.242], [4.366, 2.579, 22.183], [7.03, 0.826, 23.29], [0.486, 2.578, 23.671], [9.618, 2.578, 22.195], [1.78, 4.325, 23.293], [5.908, 0.908, 19.672], [7.427, 1.951, 16.436], [8.499, 7.83, 21.898], [5.73, 6.078, 23.66], [1.78, 7.827, 23.294], [5.777, 7.825, 21.702], [0.529, 7.83, 21.709], [4.495, 6.138, 19.981], [3.25, 0.83, 21.896], [10.175, 2.616, 16.559], [5.061, 9.55, 20.015], [1.785, 0.826, 23.295], [1.812, 1.719, 14.936], [5.802, 7.689, 19.6], [9.891, 6.07, 20.128], [9.898, 2.675, 19.872], [3.932, 2.771, 16.159], [0.482, 6.081, 23.662], [5.259, 10.914, 14.905], [8.172, 6.08, 23.713], [4.364, 6.076, 22.185], [3.384, 5.957, 18.016], [5.734, 2.58, 23.657], [9.628, 9.674, 16.137], [1.916, 6.279, 19.378], [8.596, 6.147, 18.512], [6.356, 2.393, 13.272], [8.503, 0.827, 21.904], [0.529, 0.826, 21.714], [5.778, 0.826, 21.704], [8.847, 9.446, 18.035], [9.614, 6.08, 22.189], [7.572, 8.081, 18.787], [2.127, 4.255, 17.824], [9.999, 1.396, 12.527], [7.284, 4.577, 14.974], [6.173, 0.638, 16.477], [0.135, 8.255, 14.285], [-0.363, 4.772, 18.011], [2.464, 6.881, 16.374], [6.938, 9.412, 16.649], [5.056, 7.288, 17.649], [1.944, 7.908, 14.86], [5.946, 7.713, 14.51], [2.123, 9.55, 15.501], [1.814, 4.431, 15.099], [6.235, 7.716, 16.296], [1.989, 1.169, 17.717], [5.183, 0.986, 13.194], [7.649, 4.312, 18.131], [2.994, 3.111, 14.643], [7.142, 2.566, 19.774], [6.197, 4.175, 13.496], [8.849, 2.666, 11.901], [0.436, 4.29, 16.338], [8.092, 9.211, 13.866]]}, "run_times": ["melt and quench of 2 cells with the learned potential PET-MAD, 64 runs (168 atoms): 1,980 to 5,431 s each on 4 vCPUs (AMD EPYC, Intel Xeon).", "r²SCAN relaxation, 128 runs (168 atoms): 87 to 1,129 s each on 16 vCPUs (AMD EPYC, Intel Xeon).", "HSE06 single point, 4 runs (168 atoms): 411 to 964 s each on 16 vCPUs (AMD EPYC, Intel Xeon)."]}